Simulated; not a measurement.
{"material": "amorphous SiO₂/largely crystalline HfO₂ with an oxide layer of 50% Ce and 50% Cs, at 3.6×10¹⁴ cations/cm²", "family": "thinner and thicker dipole layers between amorphous silica and largely crystalline hafnia", "design": {"dopant": "Ce", "codopant": "Cs", "share": 50, "cations": 4}, "added_cations_1e14_per_cm2": {"Ce": 1.81, "Cs": 1.81}, "method": "Learned potentials made this structure. NEP89 quenched the two films, and PET-MAD relaxed them, and then, with every mass set to 25 u, melted the middle of the stack at 5000 K, held it at 3200 K for 4.5 ps, cooled it to 1400 K in 9 ps and then to 100 K, and relaxed it. r²SCAN at 500 eV (PAW, Γ point, dipole correction) then relaxed it for up to 12 steps, towards 0.12 eV/Å. Atoms tagged 0 stayed where the potentials put them, and those tagged 2 moved as one body. The undoped stacks' and crystalline oxides' values were calculated beforehand in the DFT code, with the same PAW files. A threshold shift is the vacuum step of a blank, which is the same stack with a layer of HfO₂, less this stack's. The blank's layer has as many cations as this one. What HSE06 adds to the blank is taken from a blank with eight. No cell was tested for whether bonds still join the silica to the hafnia.", "check_against_measurements": "At this dose the method failed its check. With La, Al and Y, mean shifts from the blank were 0.165 V off, where predicting no shift gives 0.166, though the three came out in the measured order. From the stack with no layer, which wasn't the check's zero, they were 0.05 V off. The measured values were interpolated or scaled from other doses, and the other elements and quantities are unchecked at this one. No measured shift was compared for Ce. No measured shift was compared for Cs.", "limits": "There is no silicon channel, gate metal or fixed charge, and the layer was put at the interface by hand. The potentials have no explicit long-range electrostatics. PET-MAD's energies favour large dipoles more than r²SCAN's do, so it probably exaggerates differences between layers. The slab's free faces can set its gap. The melt's height is fixed by an assumed volume for each oxide, which the added thickness mostly repeats.", "note": "This is one small glass. Its step scatters from glass to glass by 0.6 to 1.2 V, depending on the layer, so only the mean of many is a prediction. A state's shares are as the DFT code divides it among the atoms, and another division would give other shares.", "zero_of_the_shifts": "The blank only adds HfO₂ to HfO₂, which should shift nothing, yet its vacuum step lies 0.21 ± 0.05 V from that of the stack with no layer, for an unknown cause. So the zero of these shifts is unsure by about that much, and those from the blank were mostly more negative than the measured ones.", "threshold_shift_of_all_cells_V": {"mean": -0.886, "standard_error": 0.075, "cells": 119, "mean_from_the_stack_with_no_layer": -0.658}, "r2SCAN": {"vacuum_step_hafnia_less_silica_eV": -0.702, "slab_gap_eV": 1.522, "highest_filled_state_shares": {"O": 0.95, "Si": 0.0, "Hf": 0.04, "Ce": 0.01, "Cs": 0.0}, "lowest_empty_state_shares": {"O": 0.04, "Si": 0.0, "Hf": 0.0, "Ce": 0.95, "Cs": 0.0}, "threshold_shift_V": -1.116, "largest_force_left_eV_per_angstrom": 0.101, "dopants": {"Ce": {"effective_coordination_number": 4.94, "oxygen_bond_angstrom": 2.207, "share_of_its_oxygens_on_Si": 0.3, "share_of_its_oxygens_on_Hf": 0.8}, "Cs": {"effective_coordination_number": 7.13, "oxygen_bond_angstrom": 3.216, "share_of_its_oxygens_on_Si": 0.47, "share_of_its_oxygens_on_Hf": 0.71}}, "Si_O_Si_bridges": 44, "oxygens_on_one_Si": 8, "O_O_bonds": 0}, "structure_from_the_learned_potentials": {"cell_angstrom": [10.5, 10.5, 29.0], "elements": "O O O Si O O Si Si O O O O O O Si O O Si Si O O O Si O O Si Si Si Si O O O Si Si O O O O O O O O O Si O Si O O O O O O Si Si Si O Si O Si O Si O O Si O Si Si O O O O O O O Hf Hf O O O Hf O O O Hf O Hf Hf O O O O Hf O Hf O O Hf O Hf O Hf O O Hf O Hf O O O O O O Hf O O O O Hf Hf Hf O O O O O Hf O Hf O O O Hf Hf Hf O O Hf O Hf O O O O O O O Ce Cs O Ce Cs O O", "tags": "010101000100110001111001111100000010100001110011001100111000000011110011212111122111122221111111211112222122122221112211222111121211211221221121111111111", "positions_angstrom": [[1.491, 1.993, 9.08], [2.697, 3.876, 10.652], [9.067, 2.102, 5.574], [5.037, 0.373, 13.415], [9.126, 8.83, 7.731], [10.233, 6.998, 19.379], [10.117, 4.784, 8.455], [3.852, 3.66, 6.743], [1.049, 8.034, 7.798], [3.736, 8.985, 10.621], [8.272, 7.332, 5.731], [5.706, 0.946, 8.301], [7.52, 2.161, 10.044], [0.247, 10.215, 8.965], [5.2, 6.271, 7.357], [8.322, 10.027, 5.536], [3.523, 3.583, 8.303], [0.723, 0.875, 9.918], [2.444, 5.336, 11.311], [0.896, 5.221, 12.01], [8.194, 8.765, 12.049], [2.605, 4.09, 5.83], [10.39, 8.672, 8.734], [1.66, 0.149, 11.021], [9.012, 6.276, 11.932], [8.68, 2.197, 11.203], [7.505, 10.174, 11.665], [9.845, 4.94, 11.564], [1.323, 4.971, 6.205], [8.034, 4.657, 5.927], [4.728, 7.453, 6.351], [4.507, 6.543, 8.805], [7.152, 0.854, 9.052], [3.943, 8.838, 6.647], [2.524, 6.702, 10.301], [4.949, 4.838, 6.653], [10.007, 4.709, 9.999], [9.481, 3.463, 7.751], [6.614, 1.457, 5.855], [8.233, 0.871, 7.833], [0.058, 4.29, 5.465], [7.385, 10.099, 10.03], [0.171, 8.209, 12.692], [3.562, 7.759, 9.479], [1.112, 4.947, 7.833], [1.286, 8.006, 6.186], [10.092, 1.749, 10.609], [3.732, 1.404, 10.149], [4.82, 10.1, 6.22], [6.773, 6.34, 7.618], [8.979, 3.606, 12.007], [9.998, 7.954, 10.124], [9.26, 3.594, 6.134], [5.319, 1.043, 6.71], [2.904, 2.708, 9.527], [5.006, 1.81, 14.128], [3.295, 0.049, 11.02], [9.29, 6.03, 7.816], [9.034, 8.709, 6.107], [0.013, 8.662, 5.457], [8.076, 6.075, 6.734], [2.578, 8.879, 5.797], [1.52, 6.485, 5.708], [8.101, 0.973, 6.21], [6.052, 0.026, 12.181], [9.54, 9.456, 16.739], [9.498, 7.841, 11.692], [0.608, 9.657, 16.486], [3.565, 8.89, 8.226], [4.25, 2.17, 6.314], [3.633, 0.258, 12.571], [8.382, 0.953, 12.214], [6.941, 5.352, 22.836], [2.545, 3.486, 15.596], [4.229, 5.59, 22.936], [4.099, 8.976, 15.802], [3.308, 5.707, 12.611], [7.972, 5.043, 17.583], [1.708, 6.416, 15.437], [4.345, 1.687, 22.976], [8.253, 0.238, 22.978], [2.531, 9.011, 14.434], [5.36, 9.705, 14.46], [8.709, 8.246, 19.217], [8.339, 10.128, 15.92], [7.01, 7.28, 22.15], [1.446, 3.546, 21.367], [5.307, 7.302, 23.369], [0.026, 3.47, 22.955], [3.036, 8.933, 17.717], [2.294, 6.624, 19.86], [1.528, 3.507, 17.704], [1.106, 0.074, 19.378], [2.032, 0.297, 17.562], [8.489, 1.197, 20.614], [5.266, 3.823, 19.23], [9.603, 9.06, 22.771], [6.92, 7.794, 18.999], [3.858, 5.317, 19.338], [5.586, 9.358, 17.194], [9.835, 1.448, 19.054], [8.069, 8.038, 23.543], [8.356, 6.163, 21.005], [9.219, 5.089, 22.53], [5.736, 1.936, 21.543], [4.18, 2.236, 15.943], [2.759, 2.096, 21.894], [4.939, 5.377, 21.121], [9.064, 10.073, 18.283], [2.374, 5.002, 22.373], [3.023, 10.479, 23.135], [8.528, 8.993, 21.061], [6.431, 3.858, 21.388], [3.514, 9.526, 20.725], [3.053, 2.063, 17.784], [4.666, 6.909, 18.608], [10.302, 6.749, 23.016], [4.218, 8.916, 22.605], [3.564, 5.277, 15.676], [7.035, 0.305, 17.468], [4.676, 3.637, 23.45], [5.537, 10.497, 23.096], [8.064, 3.277, 22.434], [0.53, 1.716, 17.283], [6.399, 10.462, 19.387], [9.276, 5.093, 19.12], [0.3, 5.257, 17.548], [9.43, 1.782, 22.313], [10.314, 3.381, 18.998], [0.251, 0.332, 22.923], [2.307, 3.869, 19.58], [6.722, 3.554, 17.929], [6.873, 0.097, 21.47], [5.026, 8.758, 19.117], [5.874, 1.806, 16.951], [2.922, 7.33, 22.831], [1.732, 0.2, 21.402], [9.377, 7.894, 17.118], [1.338, 6.807, 21.624], [5.843, 8.751, 21.202], [0.414, 1.819, 20.888], [0.081, 5.069, 20.991], [0.88, 8.776, 21.739], [2.876, 5.282, 17.508], [4.323, 7.057, 15.185], [7.71, 3.889, 19.853], [2.019, 7.366, 13.563], [7.331, 6.804, 15.185], [5.16, 4.191, 16.258], [1.264, 7.1, 17.672], [0.693, 0.994, 13.95], [8.118, 1.995, 17.988], [3.279, 0.416, 15.889]]}, "structure_after_r2SCAN": {"cell_angstrom": [10.5, 10.5, 29.0], "elements": "O O O Si O O Si Si O O O O O O Si O O Si Si O O O Si O O Si Si Si Si O O O Si Si O O O O O O O O O Si O Si O O O O O O Si Si Si O Si O Si O Si O O Si O Si Si O O O O O O O Hf Hf O O O Hf O O O Hf O Hf Hf O O O O Hf O Hf O O Hf O Hf O Hf O O Hf O Hf O O O O O O Hf O O O O Hf Hf Hf O O O O O Hf O Hf O O O Hf Hf Hf O O Hf O Hf O O O O O O O Ce Cs O Ce Cs O O", "tags": "010101000100110001111001111100000010100001110011001100111000000011110011212111122111122221111111211112222122122221112211222111121211211221221121111111111", "positions_angstrom": [[1.491, 1.993, 9.08], [2.669, 3.909, 10.629], [9.067, 2.102, 5.574], [4.99, 0.055, 13.563], [9.126, 8.83, 7.731], [10.188, 6.524, 19.693], [10.117, 4.784, 8.455], [3.852, 3.66, 6.743], [1.049, 8.034, 7.798], [3.75, 8.979, 10.599], [8.272, 7.332, 5.731], [5.706, 0.946, 8.301], [7.535, 2.171, 10.016], [0.248, 10.218, 8.96], [5.2, 6.271, 7.357], [8.322, 10.027, 5.536], [3.523, 3.583, 8.303], [0.728, 0.869, 9.93], [2.399, 5.388, 11.245], [0.862, 5.203, 11.99], [8.311, 8.796, 12.031], [2.605, 4.09, 5.83], [10.39, 8.672, 8.734], [1.662, 0.136, 11.033], [8.978, 6.264, 11.873], [8.662, 2.18, 11.208], [7.489, 10.137, 11.705], [9.807, 4.923, 11.546], [1.323, 4.971, 6.205], [8.034, 4.657, 5.927], [4.728, 7.453, 6.351], [4.507, 6.543, 8.805], [7.152, 0.854, 9.052], [3.943, 8.838, 6.647], [2.469, 6.706, 10.204], [4.949, 4.838, 6.653], [10.007, 4.673, 9.992], [9.481, 3.463, 7.751], [6.614, 1.457, 5.855], [8.233, 0.871, 7.833], [0.058, 4.29, 5.465], [7.303, 10.116, 10.068], [0.231, 8.042, 12.748], [3.555, 7.762, 9.471], [1.112, 4.947, 7.833], [1.286, 8.006, 6.186], [10.082, 1.698, 10.654], [3.72, 1.417, 10.226], [4.82, 10.1, 6.22], [6.773, 6.34, 7.618], [8.96, 3.593, 12.004], [10.052, 7.946, 10.131], [9.26, 3.594, 6.134], [5.319, 1.043, 6.71], [2.902, 2.711, 9.544], [4.996, 1.433, 14.388], [3.293, 0.016, 11.065], [9.29, 6.03, 7.816], [9.034, 8.709, 6.107], [0.013, 8.662, 5.457], [8.076, 6.075, 6.734], [2.578, 8.879, 5.797], [1.52, 6.485, 5.708], [8.101, 0.973, 6.21], [6.063, -0.22, 12.365], [9.506, 9.013, 16.979], [9.561, 7.81, 11.702], [0.521, 9.339, 16.612], [3.565, 8.89, 8.226], [4.25, 2.17, 6.314], [3.626, 0.115, 12.634], [8.279, 0.979, 12.23], [6.927, 4.825, 23.138], [2.615, 3.117, 15.786], [4.215, 5.062, 23.238], [4.064, 8.553, 15.976], [3.239, 5.777, 12.541], [7.968, 4.55, 17.889], [1.738, 6.007, 15.808], [4.332, 1.16, 23.278], [8.239, -0.289, 23.28], [2.505, 8.581, 14.584], [5.213, 9.312, 14.551], [8.719, 7.816, 19.486], [8.216, 9.566, 16.204], [6.996, 6.753, 22.452], [1.433, 3.018, 21.669], [5.293, 6.775, 23.671], [0.013, 2.943, 23.258], [2.878, 8.421, 17.856], [2.266, 6.118, 20.154], [1.482, 3.059, 18.039], [1.102, -0.424, 19.614], [1.966, -0.148, 17.764], [8.476, 0.675, 20.909], [5.235, 3.306, 19.529], [9.589, 8.533, 23.073], [6.942, 7.362, 19.18], [3.854, 4.798, 19.667], [5.458, 8.941, 17.464], [9.808, 0.972, 19.353], [8.056, 7.511, 23.845], [8.342, 5.635, 21.307], [9.205, 4.562, 22.832], [5.722, 1.409, 21.845], [4.165, 1.797, 16.211], [2.746, 1.569, 22.196], [4.925, 4.85, 21.423], [9.057, 9.621, 18.528], [2.361, 4.475, 22.675], [3.01, 9.952, 23.437], [8.514, 8.466, 21.363], [6.417, 3.331, 21.69], [3.505, 9.007, 21.011], [3.007, 1.618, 18.008], [4.638, 6.428, 18.948], [10.288, 6.222, 23.318], [4.204, 8.389, 22.908], [3.603, 4.865, 16.067], [6.986, -0.174, 17.759], [4.662, 3.11, 23.752], [5.523, 9.97, 23.398], [8.05, 2.75, 22.736], [0.488, 1.296, 17.574], [6.396, 9.956, 19.678], [9.249, 4.615, 19.441], [0.279, 4.779, 17.874], [9.416, 1.254, 22.615], [10.299, 2.899, 19.344], [0.237, -0.195, 23.225], [2.306, 3.366, 19.892], [6.702, 3.068, 18.226], [6.859, -0.43, 21.772], [5.029, 8.271, 19.406], [5.833, 1.33, 17.245], [2.908, 6.803, 23.134], [1.718, -0.327, 21.704], [9.474, 7.45, 17.402], [1.325, 6.28, 21.926], [5.83, 8.224, 21.505], [0.406, 1.286, 21.188], [0.075, 4.558, 21.296], [0.867, 8.249, 22.041], [2.855, 4.794, 17.859], [4.335, 6.617, 15.444], [7.686, 3.383, 20.149], [1.838, 6.929, 13.864], [7.335, 6.318, 15.606], [5.186, 3.753, 16.619], [1.287, 6.637, 18.017], [0.728, 0.534, 14.068], [8.092, 1.504, 18.27], [3.238, -0.014, 16.116]]}, "run_times": ["melt and quench of 2 cells with the learned potential PET-MAD, 64 runs (153 atoms): 3,071 to 5,132 s each on 4 vCPUs (AMD EPYC, Intel Xeon).", "r²SCAN relaxation, 125 runs (153 atoms): 310 to 4,930 s each on 16 vCPUs (AMD EPYC, Intel Xeon).", "HSE06 single point, 4 runs (153 atoms): 398 to 984 s each on 16 vCPUs (AMD EPYC, Intel Xeon).", "r²SCAN relaxation, with no result as it passed its time limit: 21,604 s on 16 vCPUs (AMD EPYC)."]}